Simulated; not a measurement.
{"title": "The binding of Ti–F pairs in Cu", "host": {"structure": "face-centred cubic", "space_group": "Fm-3m (225)", "sites_in_the_supercell": 108, "its_shortest_side_Å": 10.7}, "method": "Plane-wave PAW DFT in VASP 6.6.1, at 0 K and with no zero-point energy, in one periodic supercell of the ideal crystal. The learned potential PET-MAD proposed starts, and r²SCAN relaxed them. PBEsol and RPBE are single points on those structures, scaled to each one's own volume, and might themselves prefer others. All three share r²SCAN's corrections for a denser k-mesh and for elastic images. Relaxations were at a fixed lattice, at 420 eV on a 2×2×2 shifted mesh. The pairs' began shaken, and any symmetry that they nearly ended with was then made exact. The guests' values are from final single points at 500 eV, on a 4×4×4 shifted mesh, with Gaussian smearing of 0.2 eV extrapolated to none. The denser mesh is 6×6×6 shifted, with r²SCAN's density held, so VASP warns of its stress and forces, which aren't used. The potential relaxed 27 placings of the pair, and r²SCAN 3 of those: the nearest few, and the potential's lowest. So a lower form, or a bound one further apart, can have been missed. Sites are compared without the correction for images, with a replaced atom going to the bulk. Alone, Ti was relaxed with spin. No lone moment over 0.15 μB lasted, and the pairs ran without spin. A run with spin began with a few cycles of PBEsol+U, which aren't meant to converge, so that its moments started full. No value has a U.", "definitions": "A binding energy is the total energy of the two lone guests' cells, less that of the pair's cell and the perfect one, so it's positive where they attract. It's corrected for each cell's elastic energy with its periodic images, by point dipoles in an anisotropic continuum, from r²SCAN's stresses and stiffness in all three methods. Each guest is on the site that r²SCAN found lowest for it alone, of those listed as tried, and may shift in a pair. Only the lowest place of each sort is given, and another, such as a second kind of void, can lie within 0.03 eV. The host lacks only the atoms that the guests replace. No further vacancy, antisite or third guest takes part, and nothing precipitates, though any of those may lie far lower. Spins are collinear, with no spin–orbit coupling. A relaxation volume is that by which the free crystal would swell, and a moment is that in the atom's own sphere. A guest's neighbours are the host's atoms up to 0.35 Å beyond its nearest. A lone guest's offset of under 0.1 Å from its site may only be left from a shaken start.", "lab_check": "Pairs of two substitutional guests narrowly missed one of our marks against measurements. For five first-neighbour pairs of In in Cu and Ag, measured by perturbed angular correlation (tabulated by Baumvol et al., Phys. Rev. B 22, 5115), r²SCAN's mean error is 0.032 eV, or 29% of their mean binding, where the mark was 30%. But its mean error in their differences is 78% of the mean difference, where the mark was 70%. The sign is right in those five, and in five of six others of In in Ag (measured by Sternik and Królas). The sixth, In–Mn, attracts in the lab, while r²SCAN finds next to no binding. No other host, and no non-metal guest, was checked.", "known_errors": "The cell's size is probably the largest error. Going from 108 to 256 atoms moved r²SCAN's binding energy of the closest pair by 0.004 eV (2%) for Al–Al in Cu and 0.005 (10%) for Cu–Cu in Al, but by 0.08 (48%) for Ti–O in Al, whose greatest fell by 0.06 (60%). So one of under about 0.1 eV may be the cell's, even where the methods agree. Relaxing at the coarser settings can leave 0.02 eV, which is 20% of a weak binding of 0.1 eV. In five cases, denser meshes moved r²SCAN's by up to 0.024 eV (at most 14% of a case's largest), and the other two methods', with the shared correction, by up to 0.04 (at most 42%). In two, a higher cutoff with harder datasets moved them by up to 0.008 eV (5%). Those tests moved a lone guest's relaxation volume by up to 1.3 Å³ (20%). A harder search with the same potential, from another seed, found no lower pair in 6 of 6 cases. All these tests were in Al or Cu, but for one of the self-consistent mesh in Mo. Halving the smearing moves a binding energy by 0.005 eV on average (5% of a weak one), and by up to 0.025. No second code has repeated these values.", "host's_volume_per_atom_Å³": {"r²SCAN": 11.39, "PBEsol": 11.31, "RPBE": 12.41}, "lone_guests_in_r²SCAN": {"Ti": {"site": "in place of Cu", "neighbours_Å": "12 Cu at 2.57", "off_its_site_Å": 0.0, "Bader_charge": 1.39, "moment_μB": 0.0, "relaxation_volume_Å³": 5.2, "principal_elastic_dipoles_eV": [5.3, 5.3, 5.3]}, "F": {"site": "in place of Cu", "other_sites_tried_eV_above_it": {"between the sites": 0.93}, "neighbours_Å": "1 Cu at 2.26, 2 Cu at 2.35, 1 Cu at 2.45, 2 Cu at 2.49", "off_its_site_Å": 0.36, "Bader_charge": -0.75, "relaxation_volume_Å³": 0.9, "principal_elastic_dipoles_eV": [0.8, 0.9, 1.0]}}, "pairs": [{"distance_Å": 1.9, "binding_energy_eV": {"r²SCAN": 0.798, "PBEsol": 0.767, "RPBE": 0.793}, "of_which_the_corrections_eV": {"for_images": 0.009, "to_the_densest_mesh": -0.013}, "r²SCAN": {"their_sites'_distance_Å": 2.53, "shared_neighbours": 4, "change_in_relaxation_volume_Å³": 1.4, "host's_largest_move_Å": 0.17, "Ti": {"neighbours_Å": "2 Cu at 2.57, 4 Cu at 2.60, 2 Cu at 2.61, 2 Cu at 2.63, 1 Cu at 2.64", "off_its_site_Å": 0.1, "Bader_charge": 1.5}, "F": {"neighbours_Å": "2 Cu at 2.37, 2 Cu at 2.56, 2 Cu at 2.62", "off_its_site_Å": 0.55, "Bader_charge": -0.74}}}, {"distance_Å": 4.17, "binding_energy_eV": {"r²SCAN": -0.062, "PBEsol": -0.071, "RPBE": -0.052}, "of_which_the_corrections_eV": {"for_images": 0.003, "to_the_densest_mesh": -0.018}, "r²SCAN": {"their_sites'_distance_Å": 3.57, "shared_neighbours": 0, "host's_largest_move_Å": 0.08, "Ti": {"neighbours_Å": "4 Cu at 2.56, 8 Cu at 2.57", "off_its_site_Å": 0.01, "Bader_charge": 1.38}, "F": {"neighbours_Å": "1 Cu at 2.19, 1 Cu at 2.21, 1 Cu at 2.23, 1 Cu at 2.25", "off_its_site_Å": 0.59, "Bader_charge": -0.75}}}, {"distance_Å": 4.43, "binding_energy_eV": {"r²SCAN": 0.062, "PBEsol": 0.053, "RPBE": 0.061}, "of_which_the_corrections_eV": {"for_images": 0.002, "to_the_densest_mesh": -0.011}, "r²SCAN": {"their_sites'_distance_Å": 4.37, "shared_neighbours": 1, "change_in_relaxation_volume_Å³": 0.0, "host's_largest_move_Å": 0.07, "Ti": {"neighbours_Å": "1 Cu at 2.55, 1 Cu at 2.56, 8 Cu at 2.57, 2 Cu at 2.58", "off_its_site_Å": 0.0, "Bader_charge": 1.39}, "F": {"neighbours_Å": "1 Cu at 2.20, 1 Cu at 2.27, 1 Cu at 2.39, 1 Cu at 2.41, 1 Cu at 2.43, 1 Cu at 2.53", "off_its_site_Å": 0.44, "Bader_charge": -0.75}}}], "greatest_binding_energy_of_these_eV": {"r²SCAN": 0.798, "PBEsol": 0.767, "RPBE": 0.793}, "the_methods'_agreement": {"the_closest_form": "attracts in r²SCAN, PBEsol and RPBE", "each_method's_lowest_form": "attracts in r²SCAN, PBEsol and RPBE", "methods_that_prefer_another_form_than_r²SCAN's_by_over_0.02_eV": "none"}, "pairing_constant": {"about": "The number of pairs over the product of the lone guests' numbers, all three counted per host atom, in a dilute solution at equilibrium. It's summed over the listed forms that bind, each by its number of orientations, and has no vibrational or magnetic entropy, so it's good only to an order of magnitude at best. It's less sure where a lone guest rattles on its site, as F does in Cu, whose 24 orientations could as well count as one. The guests may not move fast enough to reach it.", "log10_at_100_°C": {"r²SCAN": 10.8, "PBEsol": 10.4, "RPBE": 10.7}, "log10_at_400_°C": {"r²SCAN": 6.0, "PBEsol": 5.7, "RPBE": 5.9}}, "atoms_near_r²SCAN's_lowest_pair_Å": "Ti 0.00 0.00 0.00; F 1.34 -1.34 -0.13; Cu 1.79 0.14 -1.93; Cu -0.14 -1.79 -1.93; Cu 1.77 0.13 1.91; Cu -0.13 -1.77 1.91; Cu 1.75 1.89 0.00; Cu -1.89 -1.75 0.00; Cu -1.87 0.06 1.80; Cu -0.06 1.87 1.80; Cu -1.87 0.06 -1.81; Cu -0.06 1.87 -1.81; Cu 3.53 0.09 0.00; Cu -0.09 -3.53 0.00; Cu -1.87 1.87 0.00; Cu 1.72 -3.53 -1.82; Cu 3.53 -1.72 -1.82; Cu 1.72 -3.52 1.80; Cu 3.52 -1.72 1.80; Cu 3.49 -3.49 -0.01", "run_times": ["a reference's energy against its size, by r²SCAN in VASP (1 atoms): 138 s on 32 vCPUs (AMD EPYC).", "a reference's energy against its size, by PBEsol in VASP (1 atoms): 50 s on 32 vCPUs (AMD EPYC).", "a reference's energy against its size, by RPBE in VASP (1 atoms): 55 s on 32 vCPUs (AMD EPYC).", "a relaxation by r²SCAN at the quick settings, in VASP, 10 runs (108 to 109 atoms): 539 to 6,578 s each on 32 vCPUs (AMD EPYC, Intel Xeon).", "the strained host, for its stiffness, by r²SCAN in VASP, 6 runs (1 atoms): 391 to 592 s each on 32 vCPUs (AMD EPYC).", "tests of the perfect cell for a distortion and a moment, by r²SCAN in VASP (108 atoms): 4,659 s on 32 vCPUs (AMD EPYC).", "a single point by r²SCAN at the final settings, and on a denser mesh with its density held, in VASP, 9 runs (108 to 109 atoms): 1,331 to 24,835 s each on 32 vCPUs (AMD EPYC, Intel Xeon).", "a search with the learned potential PET-MAD, 6 runs: 43 to 149 s each on 8 vCPUs (AMD EPYC, Intel Xeon).", "a single point by PBEsol at the final settings, in VASP, 6 runs (108 atoms): 366 to 6,665 s each on 32 vCPUs (AMD EPYC, Intel Xeon).", "a single point by RPBE at the final settings, in VASP, 6 runs (108 atoms): 449 to 4,366 s each on 32 vCPUs (AMD EPYC, Intel Xeon)."]}